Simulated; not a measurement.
{"material": "Mg on O-terminated diamond(110)", "family": "contacts to diamond", "design": {"semiconductor": "diamond", "face": "(110)", "contact": "Mg", "termination": "O"}, "name": "Mg on O-terminated diamond(110)", "semiconductor": "diamond", "semiconductor_face": "(110)", "contact": "Mg", "contact_structure": "hcp", "contact_space_group": "P6_3/mmc", "spin": "none, so any magnetic order is left out", "terminating_element": "O", "segregated_element": null, "method": "Periodic cells of alternating semiconductor and contact, each with two interfaces and its own orientation of the contact, which takes the strain. The learned potential PET-MAD chose each cell's endings and arrangement. Our DFT code then relaxed all but the semiconductor's middle in r²SCAN (PAW, 480 eV). A barrier joins r²SCAN's Fermi level to the bulk's HSE06 band edges through the electrostatic potential in that middle, with spin–orbit coupling in the valence edge. It and the interface energy are means of the cell's two interfaces. The interface energy is against the bulk semiconductor and the strained contact, whose strain energy is the learned potential's, at the chemical potentials given, which are in the middle of any range that is left free, and against the pure element for any added atoms. That with no reservoir has each cell at the potentials that favour it least, of those that the two crystals allow. A relaxation has settled once its forces are under 0.12 eV/Å and the next step promises under 0.03 eV, or once they are under 0.35 eV/Å and two steps have gained under 0.03 eV.", "check_against_measurements": {"summary": "This method failed its comparison with measurements on such contacts. Against published hole barriers of 38 contacts on bare or terminated diamond, it was 0.62 eV off (root mean square), and 0.31 eV too high on average. The difference between two contacts or terminations was 0.66 eV off, which ties with the 0.67 eV of predicting none. Compounds and interface energies are unchecked. That comparison came before terminated faces were made to keep their order, and a rerun of most of those cases was no better. The calculated gap is 5.30 eV, against a measured 5.47 (as quoted by Baumann and Nemanich, Journal of Applied Physics 83, 2072, 1998). So these values are this method's, and aren't known to be a real contact's.", "properties": {}}, "notes": ["with one cell, the barrier is that of the arrangement found, and another search could give a different one", "the interface energy includes the added atoms' binding, against their own gas or crystal, so it can be negative", "every interface is clean and at 0 K; the search lets the outer 3 to 4 Å of each crystal mix, which for a reactive metal can take up most or all of the contact, as that may be only 11 Å thick", "the search is short and can miss the lowest arrangement, and the barriers have no image lowering or band bending", "the k-mesh is shifted to leave out the zone's centre, so states at a band's very edge aren't sampled; a negative barrier means that the Fermi level lies in the band, and its size is rough", "VASP supplied the band edges' small steps from the k-mesh to the true extrema, and the spin–orbit shift", "each face has one terminating atom for each of its outer atoms, and the search favoured arrangements that keep that layer on it under the contact"], "electron_barrier_eV": 3.83, "hole_barrier_eV": 1.47, "hse06_band_gap_eV": 5.3, "interface_energy_J_per_m2": -2.21, "interface_energy_with_no_reservoir_J_per_m2": -2.21, "values_are": "means over the cells", "cells_without_a_result": 0, "barrier_standard_error_eV": 0.52, "barrier_standard_error_is": "from the 0.52 eV by which such a contact's cells usually scatter", "chemical_potentials_against_the_elements_eV": {"C": 0.0, "Mg": 0.0}, "cells": [{"contact_face": "(10-11)", "contact_strains_percent": [2.9, -6.3], "area_angstrom2": 35.9, "formula": "C104Mg24O16", "electron_barrier_eV": 3.83, "hole_barrier_eV": 1.47, "interface_energy_J_per_m2": -2.21, "k_mesh": [6, 6, 1], "largest_force_eV_per_angstrom": 0.342, "relaxation_settled": true, "thickest_mixed_layer_angstrom": 0.0, "contact_atoms": 24, "contact_atoms_over_3.6_angstrom_from_the_semiconductors": 16, "structure_from_the_learned_potential": {"lattice_angstrom": [[5.035, 3.561, 0.0], [-5.035, 3.561, 0.0], [0.913, -1.845, 32.674]], "species": ["Mg", "Mg", "Mg", "Mg", "Mg", "Mg", "Mg", "Mg", "O", "O", "O", "O", "O", "O", "O", "O", "C", "C", "C", "C", "C", "C", "C", "C", "C", "C", "C", "C", "C", "C", "C", "C", "C", "C", "C", "C", "C", "C", "C", "C", "C", "C", "C", "C", "C", "C", "C", "C", "C", "C", "C", "C", "C", "C", "C", "C", "C", "C", "C", "C", "C", "C", "C", "C", "C", "C", "C", "C", "C", "C", "C", "C", "C", "C", "C", "C", "C", "C", "C", "C", "C", "C", "C", "C", "C", "C", "C", "C", "C", "C", "C", "C", "C", "C", "C", "C", "C", "C", "C", "C", "C", "C", "C", "C", "C", "C", "C", "C", "C", "C", "C", "C", "C", "C", "C", "C", "C", "C", "C", "C", "O", "O", "O", "O", "O", "O", "O", "O", "Mg", "Mg", "Mg", "Mg", "Mg", "Mg", "Mg", "Mg", "Mg", "Mg", "Mg", "Mg", "Mg", "Mg", "Mg", "Mg"], "cartesian_positions_angstrom": [[2.988, 3.27, -12.115], [0.47, 5.052, -11.941], [0.878, 1.021, -11.957], [-1.627, 2.822, -11.807], [4.346, 3.98, -9.4], [1.066, 3.28, -9.348], [-2.331, 4.694, -9.334], [1.781, 5.816, -9.207], [2.814, 2.875, -8.509], [0.951, 1.547, -8.493], [0.183, 6.578, -8.15], [-0.863, 4.658, -8.094], [-1.469, 1.4, -8.127], [-0.39, 3.324, -8.086], [-2.66, 3.432, -7.882], [1.402, 4.561, -7.882], [2.58, 2.567, -7.115], [1.19, 1.869, -7.109], [0.063, 6.178, -6.882], [-1.33, 1.814, -6.878], [-1.19, 5.3, -6.845], [-0.074, 2.69, -6.84], [1.292, 5.281, -6.775], [-2.552, 2.717, -6.77], [1.234, 0.911, -5.714], [2.538, 3.531, -5.72], [0.008, 0.015, -5.688], [3.763, 4.424, -5.684], [-0.011, 3.56, -5.627], [-1.257, 4.438, -5.62], [1.274, 4.404, -5.603], [-2.541, 3.599, -5.601], [1.249, 1.792, -4.43], [2.524, 2.659, -4.432], [0.007, 6.237, -4.406], [-1.265, 1.768, -4.412], [-1.252, 5.351, -4.4], [-0.01, 2.661, -4.395], [1.266, 5.332, -4.378], [-2.522, 2.674, -4.379], [-2.518, 3.561, -3.147], [1.259, 4.451, -3.147], [0.0, 0.0, -3.147], [-1.259, 4.451, -3.147], [0.0, 3.561, -3.147], [-1.259, 0.89, -3.147], [2.518, 3.561, -3.147], [1.259, 0.89, -3.147], [-1.259, 5.341, -1.888], [-2.518, 2.67, -1.888], [1.259, 1.78, -1.888], [0.0, 6.231, -1.888], [1.259, 5.341, -1.888], [0.0, 2.67, -1.888], [-1.259, 1.78, -1.888], [2.518, 2.67, -1.888], [0.0, 0.0, -0.629], [-1.259, 4.451, -0.629], [2.518, 3.561, -0.629], [1.259, 0.89, -0.629], [-2.518, 3.561, -0.629], [1.259, 4.451, -0.629], [0.0, 3.561, -0.629], [-1.259, 0.89, -0.629], [1.259, 1.78, 0.629], [0.0, 6.231, 0.629], [-1.259, 1.78, 0.629], [2.518, 2.67, 0.629], [-1.259, 5.341, 0.629], [-2.518, 2.67, 0.629], [1.259, 5.341, 0.629], [0.0, 2.67, 0.629], [2.518, 3.561, 1.888], [1.259, 0.89, 1.888], [0.0, 3.561, 1.888], [-1.259, 0.89, 1.888], [0.0, 0.0, 1.888], [-1.259, 4.451, 1.888], [-2.518, 3.561, 1.888], [1.259, 4.451, 1.888], [-1.259, 1.78, 3.147], [2.518, 2.67, 3.147], [1.259, 5.341, 3.147], [0.0, 2.67, 3.147], [1.259, 1.78, 3.147], [0.0, 6.231, 3.147], [-1.259, 5.341, 3.147], [-2.518, 2.67, 3.147], [2.519, 3.558, 4.394], [-3.775, 4.448, 4.392], [-0.002, -0.005, 4.393], [-1.255, 0.891, 4.4], [0.007, 3.563, 4.413], [-2.517, 3.554, 4.418], [1.264, 4.457, 4.418], [-1.262, 4.444, 4.411], [1.274, 1.767, 5.638], [2.516, 2.682, 5.638], [-1.241, 1.789, 5.656], [-0.007, 6.228, 5.655], [0.018, 2.677, 5.67], [-1.263, 5.332, 5.669], [1.254, 5.355, 5.704], [-2.502, 2.654, 5.696], [-3.75, 4.404, 6.861], [2.505, 3.597, 6.868], [3.783, 4.446, 6.886], [-0.003, 0.008, 6.889], [0.021, 3.582, 6.952], [-1.265, 4.423, 6.951], [1.247, 4.47, 6.982], [-2.492, 3.533, 6.979], [1.297, 1.719, 8.033], [2.49, 2.719, 8.041], [-1.183, 1.747, 8.108], [-0.069, 6.257, 8.107], [0.072, 2.62, 8.14], [-1.32, 5.379, 8.145], [-2.446, 2.57, 8.373], [1.197, 5.435, 8.374], [2.372, 3.452, 9.144], [1.409, 0.994, 9.138], [4.645, 3.34, 9.354], [-0.858, 1.113, 9.36], [0.205, 3.028, 9.396], [-1.443, 4.982, 9.414], [-2.207, 2.894, 9.763], [0.961, 5.114, 9.764], [1.946, 2.2, 10.459], [-3.97, 3.293, 10.604], [2.71, 4.719, 10.609], [-0.6, 4.005, 10.66], [0.349, 1.604, 13.065], [-2.159, 3.405, 13.206], [3.308, 2.925, 13.186], [0.787, 4.703, 13.36], [-4.259, 3.306, 15.588], [-1.772, 1.464, 15.559], [-1.424, 4.715, 15.855], [1.066, 2.87, 15.827], [3.619, 3.263, 18.097], [1.072, 4.978, 18.065], [-3.618, 4.672, 18.359], [-1.133, 2.829, 18.33]]}, "structure_relaxed_in_r2scan": {"lattice_angstrom": [[5.035, 3.561, 0.0], [-5.035, 3.561, 0.0], [0.975, -1.649, 32.696]], "species": ["Mg", "Mg", "Mg", "Mg", "Mg", "Mg", "Mg", "Mg", "O", "O", "O", "O", "O", "O", "O", "O", "C", "C", "C", "C", "C", "C", "C", "C", "C", "C", "C", "C", "C", "C", "C", "C", "C", "C", "C", "C", "C", "C", "C", "C", "C", "C", "C", "C", "C", "C", "C", "C", "C", "C", "C", "C", "C", "C", "C", "C", "C", "C", "C", "C", "C", "C", "C", "C", "C", "C", "C", "C", "C", "C", "C", "C", "C", "C", "C", "C", "C", "C", "C", "C", "C", "C", "C", "C", "C", "C", "C", "C", "C", "C", "C", "C", "C", "C", "C", "C", "C", "C", "C", "C", "C", "C", "C", "C", "C", "C", "C", "C", "C", "C", "C", "C", "C", "C", "C", "C", "C", "C", "C", "C", "O", "O", "O", "O", "O", "O", "O", "O", "Mg", "Mg", "Mg", "Mg", "Mg", "Mg", "Mg", "Mg", "Mg", "Mg", "Mg", "Mg", "Mg", "Mg", "Mg", "Mg"], "cartesian_positions_angstrom": [[3.085, 3.088, -12.234], [0.552, 4.845, -12.174], [0.952, 0.862, -11.979], [-1.563, 2.636, -11.844], [4.266, 4.046, -9.437], [1.075, 3.256, -9.408], [-2.301, 4.672, -9.387], [1.487, 5.911, -9.356], [2.8, 2.854, -8.52], [0.95, 1.539, -8.48], [0.13, 6.632, -8.132], [-0.864, 4.639, -8.087], [-1.405, 1.28, -7.977], [-0.375, 3.318, -8.082], [-2.653, 3.346, -7.968], [1.428, 4.614, -7.949], [2.586, 2.569, -7.124], [1.187, 1.856, -7.11], [0.04, 6.197, -6.888], [-1.301, 1.806, -6.821], [-1.191, 5.297, -6.854], [-0.06, 2.707, -6.835], [1.297, 5.29, -6.811], [-2.559, 2.723, -6.81], [1.241, 0.916, -5.722], [2.539, 3.546, -5.724], [0.012, 0.022, -5.685], [3.77, 4.439, -5.646], [-0.002, 3.577, -5.628], [-1.258, 4.448, -5.63], [1.28, 4.416, -5.624], [-2.54, 3.603, -5.631], [1.253, 1.795, -4.433], [2.524, 2.663, -4.44], [0.01, 6.237, -4.414], [-1.266, 1.778, -4.391], [-1.254, 5.35, -4.398], [-0.004, 2.668, -4.398], [1.269, 5.337, -4.389], [-2.527, 2.681, -4.389], [-2.518, 3.561, -3.147], [1.259, 4.451, -3.147], [0.0, 0.0, -3.147], [-1.259, 4.451, -3.147], [0.0, 3.561, -3.147], [-1.259, 0.89, -3.147], [2.518, 3.561, -3.147], [1.259, 0.89, -3.147], [-1.259, 5.341, -1.888], [-2.518, 2.67, -1.888], [1.259, 1.78, -1.888], [0.0, 6.231, -1.888], [1.259, 5.341, -1.888], [0.0, 2.67, -1.888], [-1.259, 1.78, -1.888], [2.518, 2.67, -1.888], [0.0, 0.0, -0.629], [-1.259, 4.451, -0.629], [2.518, 3.561, -0.629], [1.259, 0.89, -0.629], [-2.518, 3.561, -0.629], [1.259, 4.451, -0.629], [0.0, 3.561, -0.629], [-1.259, 0.89, -0.629], [1.259, 1.78, 0.629], [0.0, 6.231, 0.629], [-1.259, 1.78, 0.629], [2.518, 2.67, 0.629], [-1.259, 5.341, 0.629], [-2.518, 2.67, 0.629], [1.259, 5.341, 0.629], [0.0, 2.67, 0.629], [2.518, 3.561, 1.888], [1.259, 0.89, 1.888], [0.0, 3.561, 1.888], [-1.259, 0.89, 1.888], [0.0, 0.0, 1.888], [-1.259, 4.451, 1.888], [-2.518, 3.561, 1.888], [1.259, 4.451, 1.888], [-1.259, 1.78, 3.147], [2.518, 2.67, 3.147], [1.259, 5.341, 3.147], [0.0, 2.67, 3.147], [1.259, 1.78, 3.147], [0.0, 6.231, 3.147], [-1.259, 5.341, 3.147], [-2.518, 2.67, 3.147], [2.516, 3.561, 4.397], [-3.771, 4.45, 4.398], [0.002, -0.001, 4.4], [-1.258, 0.891, 4.398], [0.001, 3.56, 4.403], [-2.516, 3.557, 4.419], [1.259, 4.45, 4.415], [-1.262, 4.452, 4.412], [1.264, 1.771, 5.645], [2.511, 2.672, 5.641], [-1.254, 1.78, 5.656], [0.004, 6.224, 5.657], [0.004, 2.678, 5.656], [-1.26, 5.338, 5.674], [1.26, 5.346, 5.701], [-2.508, 2.658, 5.701], [-3.757, 4.408, 6.886], [2.502, 3.59, 6.88], [3.778, 4.439, 6.89], [-0.005, 0.004, 6.888], [0.014, 3.579, 6.913], [-1.268, 4.428, 6.945], [1.248, 4.469, 6.986], [-2.5, 3.536, 6.99], [1.302, 1.726, 8.065], [2.484, 2.721, 8.068], [-1.197, 1.747, 8.098], [-0.072, 6.277, 8.116], [0.049, 2.643, 8.087], [-1.302, 5.37, 8.15], [-2.454, 2.585, 8.372], [1.181, 5.435, 8.388], [2.351, 3.4, 9.202], [1.396, 1.091, 9.216], [4.638, 3.372, 9.351], [-0.882, 1.131, 9.344], [0.156, 3.155, 9.254], [-1.396, 4.941, 9.398], [-2.211, 2.907, 9.742], [0.974, 5.148, 9.783], [2.247, 2.11, 10.608], [-3.992, 3.328, 10.646], [2.704, 4.749, 10.671], [-0.509, 3.964, 10.697], [0.281, 1.743, 13.101], [-2.229, 3.517, 13.243], [3.217, 3.076, 13.416], [0.687, 4.838, 13.493], [-4.384, 3.439, 15.605], [-1.863, 1.653, 15.631], [-1.428, 4.725, 15.92], [1.088, 2.926, 15.867], [3.652, 3.334, 18.084], [1.133, 5.097, 18.034], [-3.473, 4.609, 18.321], [-0.952, 2.825, 18.349]]}}], "run_times": ["structure search with the learned potential PET-MAD (144 atoms): 1,254 s on 16 vCPUs (AMD EPYC).", "r²SCAN relaxation in our DFT code (144 atoms): 132 s on 16 vCPUs (Intel Xeon).", "r²SCAN single point in our DFT code (144 atoms): 543 s on 16 vCPUs (AMD EPYC)."]}